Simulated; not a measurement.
{"formula": "ScHfCoRu", "space_group": "F-43m", "property": "optical response and colour of a metal", "method": {"name": "r²SCAN", "program": "dft", "known_error": "In our tests on 21 metals, its reflectance near 633 nm missed the measured one by 4 percentage points in the median, but by 19 to 28 in copper, TiN and AuAl₂, and in an earlier test by 38 in VN."}, "notes": ["The spectrum is that of independent particles, without local fields or spin–orbit coupling. The free electrons' damping isn't calculated, but taken as 0.1 eV. The transitions between bands are smeared by 0.1 eV, and their lifetimes, which would smooth peaks and dips, are left out.", "A reflectance is a flat surface's at normal incidence, and the colour is that of its mirror reflection in daylight. They and ε are means over polarisations. The film is free-standing and has that mean ε, and the sunlight is AM1.5G. The sphere is far smaller than the wavelength, and a value for a range is a mean over photon energy. The dip is the lowest clear local minimum from 390 to 750 nm, and its place is only rough.", "These are the figures of the magnetic order that is given, and can change much with that order. The plasma energy and colour can be far off if the moments are false. Its magnetic order, with its orbitals, has less symmetry than the structure, and so adds to any difference between polarisations. Domains, or warmth, would average that part out.", "The lowest plasmon is taken as the first energy at which ε₁ rises through zero with an ε₂ under 2, or under 5 if that zero is sharp. The strongest peak of energy loss can lie far higher. Over 8 eV ε₁ often grazes zero, so the plasmon can be many eV wide, and another zero could have counted. Its energy hasn't been tested against measurement.", "The remaining notes are on the crystal's structure and ground state.", "r²SCAN puts the magnetic metals Cr, Fe and Co too low in energy beside many of their compounds, so one that has been made can seem unstable, most of all where that element is among its competing phases.", "r²SCAN can give a metal moments that are too large, or that the real one lacks, and can choose the wrong order."], "caution": "The crystal's structure or ground state is in some doubt; see the notes after the results.", "structure": {"cell": {"a": 6.364}, "sites": [["Sc", "4a", 0, 0, 0], ["Hf", "4b", 0.5, 0.5, 0.5], ["Co", "4c", 0.25, 0.25, 0.25], ["Ru", "4d", 0.75, 0.75, 0.75]], "relaxed_in": "r²SCAN", "starting_structure": "a calculated one from the Alexandria database"}, "values": {"unscreened_plasma_energy_of_free_electrons_eV": 4.1, "lowest_plasmon_eV": 13.69, "interband_onset_eV": null, "reflectance_percent": {"450 nm": 46, "550 nm": 51, "633 nm": 46, "650 nm": 46}, "permittivity_at_633_nm": {"ε1": 8.8, "ε2": 17}, "dip_in_reflectance": {"wavelength_nm": 430, "reflectance_percent": 46}, "interband_ε2": {"0.5 eV": 26, "0.75 eV": 34, "1 eV": 26, "1.25 eV": 21, "1.5 eV": 21, "2 eV": 17, "3 eV": 17, "5 eV": 12}, "colour_CIELAB": {"L*": 75, "a*": -3, "b*": 3, "C*": 4}, "sunlight_absorbed_by_an_opaque_piece_percent": 48, "daylight_through_a_10_nm_film_percent": 22, "absorption_of_a_small_sphere_in_water_um2_per_um3": {"400 to 700 nm": 11, "700 to 1350 nm": 5.7}, "mean_interband_ε2_from_800_to_2500_nm": 26}, "ground_state": {"method": "r²SCAN", "program": "dft", "energy_above_hull_meV_per_atom": 22, "magnetic_order": "antiferromagnetic"}, "notes_on_the_results": {"notes": ["The mean ε₁ first rises through zero at 1.04 eV, but with an ε₂ of 26 that is too damped to count as a plasmon. The lowest zero that is sharp, or has little loss, is the plasmon at 13.69 eV.", "Up to 8 eV, the mean ε₂ of the transitions between bands has local peaks of 35 at 0.8 eV and 21 at 2.2 eV. It is already over 1 at 0.3 eV, the lowest energy that is looked at, so no onset is given. A clear window, in which it stays under 1 just above the plasmon, is looked for only where the plasmon lies under 5 eV.", "The absorption of a small sphere of it in water has no strong, clear peak between 0.5 and 5 eV, but rises to 43 μm² per μm³ by 5 eV. The sphere's plasmon needs ε₁ near −3.5 and a small ε₂.", "From 4.11 eV to 4.28 eV, ε₁ is negative for one polarisation and positive for another, and that is the widest of several such stretches. But to count as hyperbolic it has to be larger in size than ε₂ in both, and no such range is 0.05 eV wide. Within that stretch it comes nearest at 4.27 eV, where ε is −0.18 + 15i along c and 0.20 + 17i along b.", "The remaining notes are on the crystal's structure and ground state.", "In its magnetic order, a distortion strains the crystal by up to 0.2%, which is averaged out in the structure that is given."]}, "run_times": {"this_property": ["r²SCAN single point with independent-particle optics (8 atoms, 640 k-points, 320-point k-mesh for the optics, 151 bands, k·p interpolation between the k-points, spin-polarised): 4.2 min on 4 vCPUs (Intel Xeon)."]}}